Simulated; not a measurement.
{"formula": "ScCo4In", "space_group": "F-43m", "property": "plasma frequency and Fermi velocity", "method": {"name": "r²SCAN", "program": "The DFT code and BoltzTraP2 26.3.1", "known_error": "In our tests on 28 metals, its plasma frequencies missed the measured ones by 13% in the median and were mostly too high, most of all in the magnets Fe and FeSn, at 1.7 and 2.6 times the measured."}, "notes": ["BoltzTraP2 interpolated the bands from 220 irreducible k-points. The sums over the Fermi surface are at 300 K, without spin–orbit coupling. The plasma frequency is Drude's, unscreened. All electrons are taken to have one mean free path λ, which isn't calculated. Correlations that make electrons heavier are left out.", "These are the figures of the magnetic order that is given, and can change much with that order.", "The remaining notes are on the crystal's structure and ground state.", "r²SCAN puts the magnetic metals Cr, Fe and Co too low in energy beside many of their compounds, so one that has been made can seem unstable, most of all where that element is among its competing phases.", "r²SCAN can give a metal moments that are too large, or that the real one lacks, and can choose the wrong order."], "values": {"plasma_frequency_eV": 4.03, "rms_fermi_velocity_1e5_m_per_s": 2.83, "resistivity_times_mean_free_path_1e-16_ohm_m2": 9.88, "spin_polarisation_of_current_percent": 22}, "structure": {"cell": {"a": 6.929}, "sites": [["Sc", "4a", 0, 0, 0], ["Co", "16e", 0.6258, 0.6258, 0.6258], ["In", "4c", 0.25, 0.25, 0.25]], "relaxed_in": "r²SCAN", "starting_structure": "a calculated one from the Alexandria database"}, "ground_state": {"method": "r²SCAN", "program": "dft", "energy_above_hull_meV_per_atom": 7, "magnetic_order": "ferromagnetic"}, "notes_on_the_results": {"notes": ["The mean plasma frequency is 3.15 eV for the majority spin and 2.51 eV for the minority spin, which add in squares. In these sums the two spins have 0.20 and 0.87 states per eV and atom, with root-mean-square velocities of 5.06 and 1.96 × 10⁵ m/s. With one relaxation time, the current's spin polarisation is 22%, in favour of the majority spin."]}, "run_times": {"this_property": ["r²SCAN single point with band energies, 2 runs (6 atoms, 1,024 k-points, spin-polarised): 24 s (bands at 45 k-points) and 32 s (bands at 104 k-points) on 4 vCPUs (Intel Xeon).", "r²SCAN single point with band energies, 3 runs (6 atoms, 1,024 k-points, spin-polarised): from 8 s (bands at 220 k-points) to 34 s (bands at 320 k-points) on 16 vCPUs, summing to 69 s.", "BoltzTraP2, band interpolation and Boltzmann transport, 3 runs (6 atoms, 13 bands): from 7 s (45 irreducible k-points) to 11 s (104 irreducible k-points) on 4 vCPUs (AMD EPYC), summing to 28 s.", "Together these used 24 vCPU-minutes."]}}